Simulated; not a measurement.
{"formula": "BaMnO3", "space_group": "P6_3/mmc", "property": "the optical frequencies, with the atoms that move in each", "method": {"name": "lattice dynamics at Γ, starting from the crystal as relaxed in revPBE+D3", "program": "our DFT code", "run_in": "revPBE+D3", "as_run": ["Our DFT code calculated the vibrations at Γ by perturbation theory in revPBE+D3, for the relaxed crystal, in its magnetic order and averaged over that order's domains."], "in_general": "The harmonic frequencies at the zone centre of the primitive cell are calculated in the ground state's own method and magnetic order, for a metal or an insulator. They leave out the longitudinal shift, anharmonicity and the rest of the zone, so they can't show that a crystal is stable. Against 15 or more crystals' measurements, r²SCAN's and HSE06's highest frequency was typically 2 or 3% off, more if soft. Our DFT code gives the force constants, or VASP the forces on displaced atoms, from which our own scripts take them. The scripts impose the crystal's symmetry and the acoustic sum rule, and find the modes."}, "notes": ["Our DFT code calculated the vibrations at Γ by perturbation theory in revPBE+D3, for the relaxed crystal, in its magnetic order and averaged over that order's domains."], "values": {"lowest_optical_vibration_at_Γ_in_cm⁻¹": 33, "highest_vibration_at_Γ_without_the_longitudinal_shift_in_cm⁻¹": 648}, "structure": {"cell": {"a": 5.714, "c": 4.804}, "sites": [["Ba", "2c", "1/3", "2/3", 0.25], ["Mn", "2a", 0, 0, 0], ["O", "6h", 0.8499, 0.6998, 0.25]], "relaxed_in": "revPBE+D3", "starting_structure": "a calculated one from the Materials Project"}, "notes_on_the_results": {"notes": ["Optical vibrations at Γ in cm⁻¹, each with the element that has the largest share of its kinetic energy: 33 (43% Ba), 71 (100% Ba), 110 (×2, 100% Ba), 128 (×2, 43% Ba), 130 (100% O), 232 (×2, 99% Mn), 253 (100% O), 327 (×2, 100% O), 354 (52% O), 356 (73% Mn), 376 (×2, 90% O), 385 (×2, 99% O), 400 (×2, 100% O), 513 (×2, 100% O), 537 (100% O), 584 (×2, 60% O), 622 (73% O), 648 (100% O). In a polar crystal these are the transverse frequencies.", "Each element's frequency in cm⁻¹, if one of its atoms moved in every primitive cell, all in step, with the other atoms held, as a root mean square over sites and directions: Ba 86, Mn 335 and O 422. The root mean square of all the frequencies at Γ, with the three acoustic ones as zero, is 361 cm⁻¹."]}, "run_times": {"this_calculation": ["Our DFT code, revPBE+D3 DFPT Γ-point phonons with their ground state (20 atoms, 60 k-points, spin-polarised): 5.5 min on 16 vCPUs (AMD EPYC)."]}}